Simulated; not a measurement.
{"material": "amorphous Hf₀.₉Zr₀.₁O₂ on GaN", "family": "amorphous insulators on GaN and silicon carbide", "design": {"channel": "GaN", "host": "Hf", "guest": "Zr", "share": 0.1, "nitrogen": 0}, "what": "one periodic stack of amorphous Hf₀.₉Zr₀.₁O₂ and GaN(0001), with two interfaces", "formula": "Ga120Hf32Zr3H18N120O79", "method": "Quenched from the melt with the learned potential PET-MAD, and partly relaxed in r²SCAN with the channel's inner planes held. The barriers use this stack's line-up, HSE06 edges for the channel, and dielectric-dependent PBE0 edges for the vibrating glass. The channel is two mirrored halves, whose backs are capped with hydrogen and face each other across a gap.", "check_against_measurements": {"summary": "Barriers for holes were compared with 18 photoemission values from three groups, mostly of simple oxides on GaN. A change of insulator within one group's values was 0.63 eV off, against 1.03 eV for predicting no change, but among the metal oxides alone it was hardly better than predicting no change. Barriers for electrons failed the same check (1.6 eV off, no better than no change), and oxynitrides, the interface's own dipole and the other properties are unchecked.", "properties": {"barrier for holes": {"bar": "missed, with an error in a change of 0.63 eV, where 0.5 was allowed and predicting no change gives 1.03", "least_change_taken_as_resolved": "0.65 eV"}}, "failed": {"barrier for electrons": "an error in a change of 1.63 eV, against a bar of 0.50 and 1.60 for predicting no change"}}, "known_limit": "Against 12 measured cases on GaN and SiC, ten of this method's conduction edges were within about 0.8 eV, as often high as low. MgO's was about 3 eV too low, and that of an oxide of Al and Ti 1.5 eV too high. So a change in the barrier for electrons between insulators was no better than predicting none.", "caveats": ["By our own rule, a cell is partly crystallised if its cations' strongest Bragg peak is over half a perfect crystal's. Glassy ones have 0.15 to 0.4 of it, and some lie between.", "The hybrid's gaps of these glasses can miss those of real films by about 2 eV either way. Silica's is 9.9 eV against a measured 8.9 (Afanas'ev and Stesmans, 2000), and MgO's barriers on GaN are 2.3 eV for holes and 0.1 for electrons, against a measured 1.2 and 2.8 (Supardan and colleagues, 2019)."], "against_photoemission": "This very pair wasn't compared. In the check's HfO₂ on GaN, the barrier for holes is 0.31 eV above the median of 2 series of measurements (whose values span 1.3 eV). This design may miss by another amount.", "quench_ps": 13.8, "partly_crystallised": false, "strongest_bragg_peak_of_the_cations": 0.282, "barriers_ev": {"electrons": 1.896, "holes": 1.075}, "r2scan_gap_at_one_k_point_ev": 2.398, "largest_force_left_ev_angstrom": 0.064, "structure_from_learned_potential": {"lattice_angstrom": [[9.567, 5.524, 0.0], [-9.567, 5.524, 0.0], [0.0, 0.0, 43.994]], "sites_fractional": [["Ga", 0.9996, 0.503, 0.6365], ["Ga", 0.1672, 0.8334, 0.638], ["Ga", 0.0005, 0.0021, 0.6398], ["Ga", 0.1692, 0.3361, 0.6369], ["Ga", 0.336, 0.6673, 0.6364], ["Ga", 0.3316, 0.1664, 0.638], ["Ga", 0.5019, 0.4994, 0.6348], ["Ga", 0.6688, 0.8357, 0.6368], ["Ga", 0.5, 0.9998, 0.6379], ["Ga", 0.6661, 0.3305, 0.6389], ["Ga", 0.8347, 0.6663, 0.6376], ["Ga", 0.8391, 0.1744, 0.6364], ["N", 0.1677, 0.6688, 0.6229], ["N", 0.3328, 0.9998, 0.6234], ["N", 0.1641, 0.1666, 0.6234], ["N", 0.3354, 0.5011, 0.6221], ["N", 0.5034, 0.8358, 0.6227], ["N", 0.5, 0.3303, 0.623], ["N", 0.6698, 0.6691, 0.6228], ["N", 0.8366, 0.0036, 0.6237], ["N", 0.6679, 0.165, 0.6232], ["N", 0.8303, 0.4984, 0.6231], ["N", 0.0011, 0.8358, 0.6243], ["N", 0.0043, 0.3391, 0.6222], ["Ga", 0.1667, 0.6671, 0.5786], ["Ga", 0.3332, 0.9999, 0.5789], ["Ga", 0.1659, 0.1662, 0.579], ["Ga", 0.3333, 0.5001, 0.5781], ["Ga", 0.5007, 0.8341, 0.5785], ["Ga", 0.5001, 0.3322, 0.5787], ["Ga", 0.6677, 0.6674, 0.5784], ["Ga", 0.8344, 0.0007, 0.579], ["Ga", 0.6665, 0.1663, 0.5789], ["Ga", 0.8324, 0.4993, 0.5788], ["Ga", 0.0004, 0.8342, 0.5793], ["Ga", 0.0008, 0.3342, 0.5783], ["N", 0.0, 0.5, 0.5642], ["N", 0.1667, 0.8333, 0.5642], ["N", 0.0, 0.0, 0.5642], ["N", 0.1667, 0.3333, 0.5642], ["N", 0.3333, 0.6667, 0.5642], ["N", 0.3333, 0.1667, 0.5642], ["N", 0.5, 0.5, 0.5642], ["N", 0.6667, 0.8333, 0.5642], ["N", 0.5, 0.0, 0.5642], ["N", 0.6667, 0.3333, 0.5642], ["N", 0.8333, 0.6667, 0.5642], ["N", 0.8333, 0.1667, 0.5642], ["Ga", 0.0, 0.5, 0.5197], ["Ga", 0.1667, 0.8333, 0.5197], ["Ga", 0.0, 0.0, 0.5197], ["Ga", 0.1667, 0.3333, 0.5197], ["Ga", 0.3333, 0.6667, 0.5197], ["Ga", 0.3333, 0.1667, 0.5197], ["Ga", 0.5, 0.5, 0.5197], ["Ga", 0.6667, 0.8333, 0.5197], ["Ga", 0.5, 0.0, 0.5197], ["Ga", 0.6667, 0.3333, 0.5197], ["Ga", 0.8333, 0.6667, 0.5197], ["Ga", 0.8333, 0.1667, 0.5197], ["N", 0.1667, 0.6667, 0.5051], ["N", 0.3333, 1.0, 0.5051], ["N", 0.1667, 0.1667, 0.5051], ["N", 0.3333, 0.5, 0.5051], ["N", 0.5, 0.8333, 0.5051], ["N", 0.5, 0.3333, 0.5051], ["N", 0.6667, 0.6667, 0.5051], ["N", 0.8333, 1.0, 0.5051], ["N", 0.6667, 0.1667, 0.5051], ["N", 0.8333, 0.5, 0.5051], ["N", 0.0, 0.8333, 0.5051], ["N", 1.0, 0.3333, 0.5051], ["Ga", 0.1667, 0.6667, 0.4607], ["Ga", 0.3333, 1.0, 0.4607], ["Ga", 0.1667, 0.1667, 0.4607], ["Ga", 0.3333, 0.5, 0.4607], ["Ga", 0.5, 0.8333, 0.4607], ["Ga", 0.5, 0.3333, 0.4607], ["Ga", 0.6667, 0.6667, 0.4607], ["Ga", 0.8333, 1.0, 0.4607], ["Ga", 0.6667, 0.1667, 0.4607], ["Ga", 0.8333, 0.5, 0.4607], ["Ga", 0.0, 0.8333, 0.4607], ["Ga", 1.0, 0.3333, 0.4607], ["N", 0.0, 0.5, 0.4461], ["N", 0.1667, 0.8333, 0.4461], ["N", 0.0, 0.0, 0.4461], ["N", 0.1667, 0.3333, 0.4461], ["N", 0.3333, 0.6667, 0.4461], ["N", 0.3333, 0.1667, 0.4461], ["N", 0.5, 0.5, 0.4461], ["N", 0.6667, 0.8333, 0.4461], ["N", 0.5, 0.0, 0.4461], ["N", 0.6667, 0.3333, 0.4461], ["N", 0.8333, 0.6667, 0.4461], ["N", 0.8333, 0.1667, 0.4461], ["Ga", 0.0, 0.5, 0.4016], ["Ga", 0.1667, 0.8333, 0.4016], ["Ga", 0.0, 0.0, 0.4016], ["Ga", 0.1667, 0.3333, 0.4016], ["Ga", 0.3333, 0.6667, 0.4016], ["Ga", 0.3333, 0.1667, 0.4016], ["Ga", 0.5, 0.5, 0.4016], ["Ga", 0.6667, 0.8333, 0.4016], ["Ga", 0.5, 0.0, 0.4016], ["Ga", 0.6667, 0.3333, 0.4016], ["Ga", 0.8333, 0.6667, 0.4016], ["Ga", 0.8333, 0.1667, 0.4016], ["N", 0.1667, 0.6667, 0.3871], ["N", 0.3333, 1.0, 0.3871], ["N", 0.1667, 0.1667, 0.3871], ["N", 0.3333, 0.5, 0.3871], ["N", 0.5, 0.8333, 0.3871], ["N", 0.5, 0.3333, 0.3871], ["N", 0.6667, 0.6667, 0.3871], ["N", 0.8333, 1.0, 0.3871], ["N", 0.6667, 0.1667, 0.3871], ["N", 0.8333, 0.5, 0.3871], ["N", 0.0, 0.8333, 0.3871], ["N", 1.0, 0.3333, 0.3871], ["H", 0.3333, 1.0, 0.3639], ["H", 0.1667, 0.1667, 0.3639], ["H", 0.3333, 0.5, 0.3639], ["H", 0.5, 0.8333, 0.3639], ["H", 0.6667, 0.6667, 0.3639], ["H", 0.6667, 0.1667, 0.3639], ["H", 0.8333, 0.5, 0.3639], ["H", 0.0, 0.8333, 0.3639], ["H", 1.0, 0.3333, 0.3639], ["Ga", 0.9986, 0.4911, 0.0019], ["Ga", 0.1675, 0.8298, 0.0013], ["Ga", 0.9963, 0.9932, 0.0026], ["Ga", 0.1646, 0.33, 0.0008], ["Ga", 0.3361, 0.6608, 0.0019], ["Ga", 0.3352, 0.1615, 0.0005], ["Ga", 0.494, 0.4912, 0.9979], ["Ga", 0.6623, 0.8271, 0.0007], ["Ga", 0.4952, 0.9904, 0.9982], ["Ga", 0.6655, 0.3294, 0.9989], ["Ga", 0.8336, 0.66, 0.9986], ["Ga", 0.8307, 0.1586, 0.9995], ["N", 0.1669, 0.6612, 0.0145], ["N", 0.3331, 0.9959, 0.0148], ["N", 0.1672, 0.1627, 0.0141], ["N", 0.3311, 0.4916, 0.0157], ["N", 0.4991, 0.8303, 0.0157], ["N", 0.4988, 0.3287, 0.0145], ["N", 0.6641, 0.6586, 0.0125], ["N", 0.8297, 0.9937, 0.0155], ["N", 0.663, 0.1597, 0.0127], ["N", 0.8322, 0.494, 0.0147], ["N", 0.9988, 0.8273, 0.0149], ["N", 0.9968, 0.3246, 0.0152], ["Ga", 0.1671, 0.6661, 0.0592], ["Ga", 0.334, 0.9998, 0.0591], ["Ga", 0.1675, 0.1668, 0.059], ["Ga", 0.3335, 0.4987, 0.0594], ["Ga", 0.5003, 0.8337, 0.0594], ["Ga", 0.5003, 0.3333, 0.0587], ["Ga", 0.6661, 0.6651, 0.058], ["Ga", 0.8326, 0.9996, 0.0594], ["Ga", 0.6659, 0.1656, 0.058], ["Ga", 0.8327, 0.4992, 0.0588], ["Ga", 0.9996, 0.832, 0.0592], ["Ga", 0.9995, 0.3318, 0.0593], ["N", 0.0, 0.5, 0.0736], ["N", 0.1667, 0.8333, 0.0736], ["N", 0.0, 0.0, 0.0736], ["N", 0.1667, 0.3333, 0.0736], ["N", 0.3333, 0.6667, 0.0736], ["N", 0.3333, 0.1667, 0.0736], ["N", 0.5, 0.5, 0.0736], ["N", 0.6667, 0.8333, 0.0736], ["N", 0.5, 0.0, 0.0736], ["N", 0.6667, 0.3333, 0.0736], ["N", 0.8333, 0.6667, 0.0736], ["N", 0.8333, 0.1667, 0.0736], ["Ga", 0.0, 0.5, 0.1181], ["Ga", 0.1667, 0.8333, 0.1181], ["Ga", 0.0, 0.0, 0.1181], ["Ga", 0.1667, 0.3333, 0.1181], ["Ga", 0.3333, 0.6667, 0.1181], ["Ga", 0.3333, 0.1667, 0.1181], ["Ga", 0.5, 0.5, 0.1181], ["Ga", 0.6667, 0.8333, 0.1181], ["Ga", 0.5, 0.0, 0.1181], ["Ga", 0.6667, 0.3333, 0.1181], ["Ga", 0.8333, 0.6667, 0.1181], ["Ga", 0.8333, 0.1667, 0.1181], ["N", 0.1667, 0.6667, 0.1326], ["N", 0.3333, 1.0, 0.1326], ["N", 0.1667, 0.1667, 0.1326], ["N", 0.3333, 0.5, 0.1326], ["N", 0.5, 0.8333, 0.1326], ["N", 0.5, 0.3333, 0.1326], ["N", 0.6667, 0.6667, 0.1326], ["N", 0.8333, 1.0, 0.1326], ["N", 0.6667, 0.1667, 0.1326], ["N", 0.8333, 0.5, 0.1326], ["N", 0.0, 0.8333, 0.1326], ["N", 1.0, 0.3333, 0.1326], ["Ga", 0.1667, 0.6667, 0.1771], ["Ga", 0.3333, 1.0, 0.1771], ["Ga", 0.1667, 0.1667, 0.1771], ["Ga", 0.3333, 0.5, 0.1771], ["Ga", 0.5, 0.8333, 0.1771], ["Ga", 0.5, 0.3333, 0.1771], ["Ga", 0.6667, 0.6667, 0.1771], ["Ga", 0.8333, 1.0, 0.1771], ["Ga", 0.6667, 0.1667, 0.1771], ["Ga", 0.8333, 0.5, 0.1771], ["Ga", 0.0, 0.8333, 0.1771], ["Ga", 1.0, 0.3333, 0.1771], ["N", 0.0, 0.5, 0.1917], ["N", 0.1667, 0.8333, 0.1917], ["N", 0.0, 0.0, 0.1917], ["N", 0.1667, 0.3333, 0.1917], ["N", 0.3333, 0.6667, 0.1917], ["N", 0.3333, 0.1667, 0.1917], ["N", 0.5, 0.5, 0.1917], ["N", 0.6667, 0.8333, 0.1917], ["N", 0.5, 0.0, 0.1917], ["N", 0.6667, 0.3333, 0.1917], ["N", 0.8333, 0.6667, 0.1917], ["N", 0.8333, 0.1667, 0.1917], ["Ga", 0.0, 0.5, 0.2361], ["Ga", 0.1667, 0.8333, 0.2361], ["Ga", 0.0, 0.0, 0.2361], ["Ga", 0.1667, 0.3333, 0.2361], ["Ga", 0.3333, 0.6667, 0.2361], ["Ga", 0.3333, 0.1667, 0.2361], ["Ga", 0.5, 0.5, 0.2361], ["Ga", 0.6667, 0.8333, 0.2361], ["Ga", 0.5, 0.0, 0.2361], ["Ga", 0.6667, 0.3333, 0.2361], ["Ga", 0.8333, 0.6667, 0.2361], ["Ga", 0.8333, 0.1667, 0.2361], ["N", 0.1667, 0.6667, 0.2507], ["N", 0.3333, 1.0, 0.2507], ["N", 0.1667, 0.1667, 0.2507], ["N", 0.3333, 0.5, 0.2507], ["N", 0.5, 0.8333, 0.2507], ["N", 0.5, 0.3333, 0.2507], ["N", 0.6667, 0.6667, 0.2507], ["N", 0.8333, 1.0, 0.2507], ["N", 0.6667, 0.1667, 0.2507], ["N", 0.8333, 0.5, 0.2507], ["N", 0.0, 0.8333, 0.2507], ["N", 1.0, 0.3333, 0.2507], ["H", 0.3333, 1.0, 0.2739], ["H", 0.1667, 0.1667, 0.2739], ["H", 0.3333, 0.5, 0.2739], ["H", 0.5, 0.8333, 0.2739], ["H", 0.6667, 0.6667, 0.2739], ["H", 0.6667, 0.1667, 0.2739], ["H", 0.8333, 0.5, 0.2739], ["H", 0.0, 0.8333, 0.2739], ["H", 1.0, 0.3333, 0.2739], ["O", 0.9218, 0.8867, 0.7928], ["Hf", 0.29, 0.0899, 0.8328], ["Hf", 0.0411, 0.3816, 0.7047], ["O", 0.3123, 0.7176, 0.8499], ["Hf", 0.0741, 0.8163, 0.7908], ["O", 0.7724, 0.2538, 0.9031], ["O", 0.418, 0.9037, 0.8994], ["O", 0.7406, 0.8485, 0.7377], ["O", 0.7983, 0.3393, 0.7997], ["O", 0.5415, 0.6302, 0.8451], ["O", 0.6348, 0.4603, 0.895], ["O", 0.6696, 0.0508, 0.7238], ["O", 0.4816, 0.9227, 0.7951], ["O", 0.592, 0.2058, 0.759], ["O", 0.9932, 0.9991, 0.684], ["O", 0.6595, 0.8177, 0.796], ["Hf", 0.3235, 0.4951, 0.9294], ["O", 0.2153, 0.4302, 0.7329], ["Hf", 0.4393, 0.4646, 0.813], ["O", 0.3266, 0.2974, 0.8421], ["Zr", 0.752, 0.4322, 0.7679], ["O", 0.8862, 0.6347, 0.7858], ["O", 0.3866, 0.6066, 0.7968], ["Hf", 0.9485, 0.3165, 0.9274], ["Hf", 0.6028, 0.1345, 0.8121], ["O", 0.1507, 0.6331, 0.7239], ["O", 0.0075, 0.4817, 0.9595], ["Hf", 0.4837, 0.7818, 0.8278], ["Hf", 0.1599, 0.152, 0.9368], ["O", 0.4736, 0.1511, 0.9075], ["O", 0.0197, 0.164, 0.801], ["Hf", 0.3855, 0.1839, 0.7628], ["O", 0.4722, 0.2221, 0.8054], ["O", 0.97, 0.4856, 0.8478], ["Zr", 0.1416, 0.26, 0.8679], ["O", 0.4554, 0.9477, 0.957], ["Hf", 0.8451, 0.9974, 0.8215], ["O", 0.5201, 0.6482, 0.9091], ["Hf", 0.018, 0.6542, 0.9377], ["O", 0.2284, 0.0271, 0.7887], ["Hf", 0.3644, 0.3892, 0.7096], ["O", 0.6831, 0.2522, 0.8511], ["O", 0.1743, 0.8228, 0.9587], ["O", 0.1642, 0.3316, 0.9576], ["Hf", 0.8295, 0.0277, 0.7047], ["O", 0.9936, 0.0047, 0.9607], ["Hf", 0.7585, 0.7209, 0.7744], ["O", 0.7515, 0.085, 0.7914], ["Hf", 0.5165, 0.3308, 0.9293], ["O", 0.6544, 0.2926, 0.6793], ["O", 0.3488, 0.0207, 0.7282], ["Hf", 0.6142, 0.9265, 0.7624], ["O", 0.3254, 0.33, 0.7781], ["O", 0.436, 0.0485, 0.847], ["O", 0.2043, 0.1654, 0.7348], ["O", 0.9599, 0.5007, 0.9054], ["Hf", 0.9736, 0.3389, 0.8199], ["O", 0.1309, 0.4061, 0.9], ["O", 0.6643, 0.8506, 0.9591], ["O", 0.8669, 0.6577, 0.9578], ["Hf", 0.6835, 0.6719, 0.8803], ["Hf", 0.7988, 0.4329, 0.8752], ["O", 0.3274, 0.1438, 0.9567], ["Hf", 0.4883, 0.8087, 0.9296], ["O", 0.844, 0.8239, 0.9081], ["O", 0.8471, 0.1576, 0.9574], ["O", 0.3031, 0.1598, 0.6791], ["O", 0.8493, 0.6408, 0.8682], ["Hf", 0.662, 0.6668, 0.7037], ["O", 0.9288, 0.1808, 0.8502], ["Zr", 0.2486, 0.6107, 0.7646], ["O", 0.1593, 0.829, 0.6817], ["Hf", 0.3264, 0.8094, 0.7045], ["O", 0.6176, 0.518, 0.7901], ["O", 0.6691, 0.9639, 0.9067], ["O", 0.4736, 0.9895, 0.68], ["O", 0.385, 0.6483, 0.9628], ["O", 0.8793, 0.1963, 0.6782], ["Hf", 0.9625, 0.6395, 0.7123], ["O", 0.8239, 0.853, 0.8526], ["O", 0.6504, 0.3369, 0.9578], ["O", 0.0516, 0.8276, 0.7364], ["Hf", 0.1203, 0.2563, 0.7643], ["O", 0.1081, 0.065, 0.8558], ["Hf", 0.3104, 0.9643, 0.9255], ["O", 0.6938, 0.8437, 0.6792], ["O", 0.4236, 0.7873, 0.7414], ["O", 0.9978, 0.1487, 0.9104], ["O", 0.3486, 0.6882, 0.6773], ["O", 0.4835, 0.309, 0.7256], ["Hf", 0.8264, 0.9707, 0.9316], ["O", 0.459, 0.4479, 0.9564], ["O", 0.0895, 0.4163, 0.7814], ["O", 0.3025, 0.3104, 0.9076], ["Hf", 0.1635, 0.0022, 0.7069], ["O", 0.4972, 0.5677, 0.7302], ["O", 0.1769, 0.7139, 0.7854], ["Hf", 0.0101, 0.8593, 0.8741], ["O", 0.1658, 0.4267, 0.8431], ["O", 0.9675, 0.1944, 0.7313], ["Hf", 0.5947, 0.0797, 0.8824], ["O", 0.5111, 0.5057, 0.6767], ["O", 0.1575, 0.0046, 0.909], ["Hf", 0.157, 0.5866, 0.8751], ["O", 0.6351, 0.9777, 0.8447], ["O", 0.9922, 0.504, 0.6785], ["O", 0.1158, 0.7647, 0.8977], ["O", 0.1825, 0.3602, 0.679], ["O", 0.8323, 0.6608, 0.68], ["O", 0.1188, 0.8605, 0.8356], ["Hf", 0.5565, 0.1579, 0.7106], ["O", 0.7695, 0.615, 0.735], ["O", 0.8812, 0.4482, 0.734], ["O", 0.2813, 0.6485, 0.9139]]}, "structure_after_r2scan": {"lattice_angstrom": [[9.567, 5.524, 0.0], [-9.567, 5.524, 0.0], [0.0, 0.0, 43.994]], "sites_fractional": [["Ga", 0.9996, 0.5052, 0.6369], ["Ga", 0.1672, 0.836, 0.6382], ["Ga", 0.0002, 0.0041, 0.6399], ["Ga", 0.1694, 0.3383, 0.637], ["Ga", 0.3358, 0.67, 0.6368], ["Ga", 0.3322, 0.1692, 0.6382], ["Ga", 0.502, 0.5018, 0.6351], ["Ga", 0.6689, 0.8382, 0.6369], ["Ga", 0.4998, 0.0023, 0.6381], ["Ga", 0.6662, 0.3327, 0.639], ["Ga", 0.8345, 0.6683, 0.6378], ["Ga", 0.839, 0.1762, 0.6365], ["N", 0.1676, 0.671, 0.623], ["N", 0.3329, 0.0023, 0.6235], ["N", 0.1645, 0.1687, 0.6235], ["N", 0.3357, 0.5038, 0.6223], ["N", 0.5033, 0.8382, 0.6229], ["N", 0.5003, 0.3331, 0.6231], ["N", 0.6698, 0.6713, 0.6229], ["N", 0.8369, 0.0058, 0.6237], ["N", 0.6678, 0.1671, 0.6233], ["N", 0.8306, 0.5005, 0.6233], ["N", 0.0009, 0.8378, 0.6243], ["N", 0.0045, 0.3413, 0.6223], ["Ga", 0.1667, 0.6675, 0.5788], ["Ga", 0.3332, 0.0003, 0.5791], ["Ga", 0.1661, 0.1665, 0.5791], ["Ga", 0.3333, 0.5005, 0.5783], ["Ga", 0.5007, 0.8345, 0.5787], ["Ga", 0.5001, 0.3325, 0.5789], ["Ga", 0.6676, 0.6676, 0.5786], ["Ga", 0.8345, 0.001, 0.5791], ["Ga", 0.6665, 0.1665, 0.579], ["Ga", 0.8324, 0.4997, 0.579], ["Ga", 0.0004, 0.8344, 0.5794], ["Ga", 0.0009, 0.3347, 0.5784], ["N", 0.0, 0.5, 0.5642], ["N", 0.1667, 0.8333, 0.5642], ["N", 0.0, 0.0, 0.5642], ["N", 0.1667, 0.3333, 0.5642], ["N", 0.3333, 0.6667, 0.5642], ["N", 0.3333, 0.1667, 0.5642], ["N", 0.5, 0.5, 0.5642], ["N", 0.6667, 0.8333, 0.5642], ["N", 0.5, 0.0, 0.5642], ["N", 0.6667, 0.3333, 0.5642], ["N", 0.8333, 0.6667, 0.5642], ["N", 0.8333, 0.1667, 0.5642], ["Ga", 0.0, 0.5, 0.5197], ["Ga", 0.1667, 0.8333, 0.5197], ["Ga", 0.0, 0.0, 0.5197], ["Ga", 0.1667, 0.3333, 0.5197], ["Ga", 0.3333, 0.6667, 0.5197], ["Ga", 0.3333, 0.1667, 0.5197], ["Ga", 0.5, 0.5, 0.5197], ["Ga", 0.6667, 0.8333, 0.5197], ["Ga", 0.5, 0.0, 0.5197], ["Ga", 0.6667, 0.3333, 0.5197], ["Ga", 0.8333, 0.6667, 0.5197], ["Ga", 0.8333, 0.1667, 0.5197], ["N", 0.1667, 0.6667, 0.5051], ["N", 0.3333, 1.0, 0.5051], ["N", 0.1667, 0.1667, 0.5051], ["N", 0.3333, 0.5, 0.5051], ["N", 0.5, 0.8333, 0.5051], ["N", 0.5, 0.3333, 0.5051], ["N", 0.6667, 0.6667, 0.5051], ["N", 0.8333, 1.0, 0.5051], ["N", 0.6667, 0.1667, 0.5051], ["N", 0.8333, 0.5, 0.5051], ["N", 0.0, 0.8333, 0.5051], ["N", 1.0, 0.3333, 0.5051], ["Ga", 0.1667, 0.6667, 0.4607], ["Ga", 0.3333, 1.0, 0.4607], ["Ga", 0.1667, 0.1667, 0.4607], ["Ga", 0.3333, 0.5, 0.4607], ["Ga", 0.5, 0.8333, 0.4607], ["Ga", 0.5, 0.3333, 0.4607], ["Ga", 0.6667, 0.6667, 0.4607], ["Ga", 0.8333, 1.0, 0.4607], ["Ga", 0.6667, 0.1667, 0.4607], ["Ga", 0.8333, 0.5, 0.4607], ["Ga", 0.0, 0.8333, 0.4607], ["Ga", 1.0, 0.3333, 0.4607], ["N", 0.0, 0.5, 0.4461], ["N", 0.1667, 0.8333, 0.4461], ["N", 0.0, 0.0, 0.4461], ["N", 0.1667, 0.3333, 0.4461], ["N", 0.3333, 0.6667, 0.4461], ["N", 0.3333, 0.1667, 0.4461], ["N", 0.5, 0.5, 0.4461], ["N", 0.6667, 0.8333, 0.4461], ["N", 0.5, 0.0, 0.4461], ["N", 0.6667, 0.3333, 0.4461], ["N", 0.8333, 0.6667, 0.4461], ["N", 0.8333, 0.1667, 0.4461], ["Ga", 0.0, 0.5, 0.4016], ["Ga", 0.1667, 0.8333, 0.4016], ["Ga", 0.0, 0.0, 0.4016], ["Ga", 0.1667, 0.3333, 0.4016], ["Ga", 0.3333, 0.6667, 0.4016], ["Ga", 0.3333, 0.1667, 0.4016], ["Ga", 0.5, 0.5, 0.4016], ["Ga", 0.6667, 0.8333, 0.4016], ["Ga", 0.5, 0.0, 0.4016], ["Ga", 0.6667, 0.3333, 0.4016], ["Ga", 0.8333, 0.6667, 0.4016], ["Ga", 0.8333, 0.1667, 0.4016], ["N", 0.1667, 0.6667, 0.3871], ["N", 0.3333, 1.0, 0.3871], ["N", 0.1667, 0.1667, 0.3871], ["N", 0.3333, 0.5, 0.3871], ["N", 0.5, 0.8333, 0.3871], ["N", 0.5, 0.3333, 0.3871], ["N", 0.6667, 0.6667, 0.3871], ["N", 0.8333, 1.0, 0.3871], ["N", 0.6667, 0.1667, 0.3871], ["N", 0.8333, 0.5, 0.3871], ["N", 0.0, 0.8333, 0.3871], ["N", 1.0, 0.3333, 0.3871], ["H", 0.3333, 1.0, 0.3639], ["H", 0.1667, 0.1667, 0.3639], ["H", 0.3333, 0.5, 0.3639], ["H", 0.5, 0.8333, 0.3639], ["H", 0.6667, 0.6667, 0.3639], ["H", 0.6667, 0.1667, 0.3639], ["H", 0.8333, 0.5, 0.3639], ["H", 0.0, 0.8333, 0.3639], ["H", 1.0, 0.3333, 0.3639], ["Ga", 0.9993, 0.4935, 0.0018], ["Ga", 0.1682, 0.8322, 0.0013], ["Ga", 0.997, 0.996, 0.0024], ["Ga", 0.1654, 0.3326, 0.0006], ["Ga", 0.3372, 0.6634, 0.0019], ["Ga", 0.3351, 0.1639, 0.0005], ["Ga", 0.4945, 0.4938, 0.9981], ["Ga", 0.6631, 0.83, 0.0007], ["Ga", 0.4955, 0.9928, 0.9984], ["Ga", 0.6653, 0.3316, 0.9989], ["Ga", 0.8341, 0.6621, 0.9987], ["Ga", 0.8315, 0.1616, 0.9995], ["N", 0.1678, 0.6636, 0.0145], ["N", 0.3336, 0.9983, 0.0148], ["N", 0.1676, 0.1652, 0.0142], ["N", 0.3319, 0.4942, 0.0157], ["N", 0.5, 0.8328, 0.0158], ["N", 0.4988, 0.3309, 0.0145], ["N", 0.6649, 0.6612, 0.0125], ["N", 0.8307, 0.9965, 0.0154], ["N", 0.6635, 0.1621, 0.0128], ["N", 0.8328, 0.4957, 0.0147], ["N", 0.9996, 0.8299, 0.0148], ["N", 0.9977, 0.3272, 0.0152], ["Ga", 0.1671, 0.6663, 0.0591], ["Ga", 0.3341, 0.0002, 0.059], ["Ga", 0.1674, 0.1671, 0.0589], ["Ga", 0.3336, 0.499, 0.0593], ["Ga", 0.5004, 0.8341, 0.0593], ["Ga", 0.5001, 0.3335, 0.0586], ["Ga", 0.6662, 0.6655, 0.058], ["Ga", 0.8326, 0.9999, 0.0593], ["Ga", 0.6659, 0.166, 0.0579], ["Ga", 0.8327, 0.4993, 0.0588], ["Ga", 0.9996, 0.8324, 0.0591], ["Ga", 0.9997, 0.3322, 0.0593], ["N", 0.0, 0.5, 0.0736], ["N", 0.1667, 0.8333, 0.0736], ["N", 0.0, 0.0, 0.0736], ["N", 0.1667, 0.3333, 0.0736], ["N", 0.3333, 0.6667, 0.0736], ["N", 0.3333, 0.1667, 0.0736], ["N", 0.5, 0.5, 0.0736], ["N", 0.6667, 0.8333, 0.0736], ["N", 0.5, 0.0, 0.0736], ["N", 0.6667, 0.3333, 0.0736], ["N", 0.8333, 0.6667, 0.0736], ["N", 0.8333, 0.1667, 0.0736], ["Ga", 0.0, 0.5, 0.1181], ["Ga", 0.1667, 0.8333, 0.1181], ["Ga", 0.0, 0.0, 0.1181], ["Ga", 0.1667, 0.3333, 0.1181], ["Ga", 0.3333, 0.6667, 0.1181], ["Ga", 0.3333, 0.1667, 0.1181], ["Ga", 0.5, 0.5, 0.1181], ["Ga", 0.6667, 0.8333, 0.1181], ["Ga", 0.5, 0.0, 0.1181], ["Ga", 0.6667, 0.3333, 0.1181], ["Ga", 0.8333, 0.6667, 0.1181], ["Ga", 0.8333, 0.1667, 0.1181], ["N", 0.1667, 0.6667, 0.1326], ["N", 0.3333, 1.0, 0.1326], ["N", 0.1667, 0.1667, 0.1326], ["N", 0.3333, 0.5, 0.1326], ["N", 0.5, 0.8333, 0.1326], ["N", 0.5, 0.3333, 0.1326], ["N", 0.6667, 0.6667, 0.1326], ["N", 0.8333, 1.0, 0.1326], ["N", 0.6667, 0.1667, 0.1326], ["N", 0.8333, 0.5, 0.1326], ["N", 0.0, 0.8333, 0.1326], ["N", 1.0, 0.3333, 0.1326], ["Ga", 0.1667, 0.6667, 0.1771], ["Ga", 0.3333, 1.0, 0.1771], ["Ga", 0.1667, 0.1667, 0.1771], ["Ga", 0.3333, 0.5, 0.1771], ["Ga", 0.5, 0.8333, 0.1771], ["Ga", 0.5, 0.3333, 0.1771], ["Ga", 0.6667, 0.6667, 0.1771], ["Ga", 0.8333, 1.0, 0.1771], ["Ga", 0.6667, 0.1667, 0.1771], ["Ga", 0.8333, 0.5, 0.1771], ["Ga", 0.0, 0.8333, 0.1771], ["Ga", 1.0, 0.3333, 0.1771], ["N", 0.0, 0.5, 0.1917], ["N", 0.1667, 0.8333, 0.1917], ["N", 0.0, 0.0, 0.1917], ["N", 0.1667, 0.3333, 0.1917], ["N", 0.3333, 0.6667, 0.1917], ["N", 0.3333, 0.1667, 0.1917], ["N", 0.5, 0.5, 0.1917], ["N", 0.6667, 0.8333, 0.1917], ["N", 0.5, 0.0, 0.1917], ["N", 0.6667, 0.3333, 0.1917], ["N", 0.8333, 0.6667, 0.1917], ["N", 0.8333, 0.1667, 0.1917], ["Ga", 0.0, 0.5, 0.2361], ["Ga", 0.1667, 0.8333, 0.2361], ["Ga", 0.0, 0.0, 0.2361], ["Ga", 0.1667, 0.3333, 0.2361], ["Ga", 0.3333, 0.6667, 0.2361], ["Ga", 0.3333, 0.1667, 0.2361], ["Ga", 0.5, 0.5, 0.2361], ["Ga", 0.6667, 0.8333, 0.2361], ["Ga", 0.5, 0.0, 0.2361], ["Ga", 0.6667, 0.3333, 0.2361], ["Ga", 0.8333, 0.6667, 0.2361], ["Ga", 0.8333, 0.1667, 0.2361], ["N", 0.1667, 0.6667, 0.2507], ["N", 0.3333, 1.0, 0.2507], ["N", 0.1667, 0.1667, 0.2507], ["N", 0.3333, 0.5, 0.2507], ["N", 0.5, 0.8333, 0.2507], ["N", 0.5, 0.3333, 0.2507], ["N", 0.6667, 0.6667, 0.2507], ["N", 0.8333, 1.0, 0.2507], ["N", 0.6667, 0.1667, 0.2507], ["N", 0.8333, 0.5, 0.2507], ["N", 0.0, 0.8333, 0.2507], ["N", 1.0, 0.3333, 0.2507], ["H", 0.3333, 1.0, 0.2739], ["H", 0.1667, 0.1667, 0.2739], ["H", 0.3333, 0.5, 0.2739], ["H", 0.5, 0.8333, 0.2739], ["H", 0.6667, 0.6667, 0.2739], ["H", 0.6667, 0.1667, 0.2739], ["H", 0.8333, 0.5, 0.2739], ["H", 0.0, 0.8333, 0.2739], ["H", 1.0, 0.3333, 0.2739], ["O", 0.923, 0.8959, 0.7933], ["Hf", 0.2899, 0.0978, 0.833], ["Hf", 0.0408, 0.3835, 0.7046], ["O", 0.315, 0.7244, 0.8506], ["Hf", 0.0752, 0.8245, 0.791], ["O", 0.7721, 0.2598, 0.9032], ["O", 0.4197, 0.9107, 0.8996], ["O", 0.7416, 0.857, 0.7379], ["O", 0.7973, 0.35, 0.7998], ["O", 0.5421, 0.6377, 0.8452], ["O", 0.6371, 0.468, 0.8953], ["O", 0.6712, 0.0591, 0.7239], ["O", 0.483, 0.9323, 0.7955], ["O", 0.5915, 0.2111, 0.7595], ["O", 0.9948, 0.0053, 0.6839], ["O", 0.66, 0.8267, 0.7962], ["Hf", 0.325, 0.5019, 0.9293], ["O", 0.2146, 0.4377, 0.7327], ["Hf", 0.4397, 0.4741, 0.813], ["O", 0.3253, 0.3054, 0.8419], ["Zr", 0.7496, 0.4414, 0.7679], ["O", 0.887, 0.6444, 0.7858], ["O", 0.3866, 0.615, 0.7968], ["Hf", 0.9497, 0.3223, 0.927], ["Hf", 0.6022, 0.1442, 0.8122], ["O", 0.1514, 0.6441, 0.7245], ["O", 0.0096, 0.4873, 0.9595], ["Hf", 0.4848, 0.7901, 0.8279], ["Hf", 0.1607, 0.158, 0.9362], ["O", 0.4731, 0.1569, 0.9078], ["O", 0.0203, 0.1727, 0.8012], ["Hf", 0.3856, 0.1905, 0.7631], ["O", 0.4717, 0.2309, 0.8056], ["O", 0.9704, 0.4928, 0.8479], ["Zr", 0.1418, 0.2686, 0.8672], ["O", 0.4553, 0.9525, 0.9573], ["Hf", 0.8456, 0.0054, 0.822], ["O", 0.5217, 0.6548, 0.9094], ["Hf", 0.0192, 0.659, 0.9376], ["O", 0.2278, 0.0355, 0.7889], ["Hf", 0.3646, 0.3948, 0.71], ["O", 0.6845, 0.2599, 0.8512], ["O", 0.1746, 0.8271, 0.9589], ["O", 0.1663, 0.3372, 0.9577], ["Hf", 0.8294, 0.0327, 0.7052], ["O", 0.9951, 0.0117, 0.9606], ["Hf", 0.7603, 0.7314, 0.7746], ["O", 0.7531, 0.0957, 0.792], ["Hf", 0.5169, 0.3374, 0.929], ["O", 0.6561, 0.2986, 0.6796], ["O", 0.3492, 0.0275, 0.7283], ["Hf", 0.6154, 0.9368, 0.7628], ["O", 0.3264, 0.3384, 0.778], ["O", 0.4361, 0.0574, 0.8472], ["O", 0.2065, 0.1736, 0.7348], ["O", 0.9599, 0.5053, 0.9055], ["Hf", 0.9718, 0.3461, 0.8194], ["O", 0.1335, 0.4136, 0.8998], ["O", 0.6667, 0.8577, 0.9594], ["O", 0.8682, 0.6612, 0.958], ["Hf", 0.6849, 0.6784, 0.8804], ["Hf", 0.8001, 0.4398, 0.8752], ["O", 0.3254, 0.1484, 0.957], ["Hf", 0.4892, 0.815, 0.9296], ["O", 0.8444, 0.83, 0.9083], ["O", 0.8499, 0.1654, 0.9576], ["O", 0.3075, 0.1663, 0.6794], ["O", 0.8509, 0.6485, 0.8681], ["Hf", 0.6615, 0.6723, 0.7039], ["O", 0.9291, 0.1895, 0.8503], ["Zr", 0.2485, 0.6188, 0.7646], ["O", 0.1601, 0.8365, 0.6817], ["Hf", 0.3266, 0.8164, 0.7049], ["O", 0.6181, 0.5283, 0.7904], ["O", 0.6704, 0.9717, 0.9072], ["O", 0.4743, 0.9957, 0.6802], ["O", 0.3864, 0.6539, 0.9628], ["O", 0.8791, 0.1996, 0.6781], ["Hf", 0.962, 0.6455, 0.7126], ["O", 0.8242, 0.8609, 0.853], ["O", 0.6481, 0.3401, 0.958], ["O", 0.0518, 0.8354, 0.7365], ["Hf", 0.1218, 0.2651, 0.7647], ["O", 0.107, 0.0725, 0.8561], ["Hf", 0.3113, 0.97, 0.9255], ["O", 0.6945, 0.849, 0.6792], ["O", 0.4246, 0.7967, 0.7418], ["O", 0.9982, 0.1562, 0.9105], ["O", 0.3468, 0.6942, 0.6776], ["O", 0.4865, 0.3171, 0.7262], ["Hf", 0.8273, 0.9772, 0.9315], ["O", 0.4601, 0.4533, 0.9567], ["O", 0.0889, 0.4237, 0.7811], ["O", 0.3054, 0.3172, 0.9078], ["Hf", 0.1641, 0.0094, 0.7071], ["O", 0.4965, 0.5744, 0.7303], ["O", 0.178, 0.7218, 0.7858], ["Hf", 0.011, 0.8663, 0.874], ["O", 0.1648, 0.4342, 0.8425], ["O", 0.9688, 0.1984, 0.7315], ["Hf", 0.5961, 0.0866, 0.8826], ["O", 0.5113, 0.5099, 0.6769], ["O", 0.1578, 0.0097, 0.9089], ["Hf", 0.1572, 0.5938, 0.875], ["O", 0.635, 0.9833, 0.8453], ["O", 0.9946, 0.5092, 0.6788], ["O", 0.1157, 0.7693, 0.8976], ["O", 0.1821, 0.3635, 0.6789], ["O", 0.8318, 0.6653, 0.6801], ["O", 0.1206, 0.869, 0.8357], ["Hf", 0.5566, 0.1645, 0.7109], ["O", 0.7692, 0.6229, 0.7353], ["O", 0.8804, 0.4568, 0.7345], ["O", 0.2818, 0.6553, 0.9142]]}, "definitions": "The barrier for holes is the channel's valence edge less the insulator's, and that for electrons is the insulator's conduction edge less the channel's. By our own rule, the glass's valence edge passes over one filled level for every 20 anions, which in oxides usually puts it 0.2 to 0.7 eV under the highest, and with nitrogen can put it further. Its conduction edge passes over up to as many empty levels that are spread over fewer than ten atoms.", "run_times": ["r²SCAN and HSE06 on the channel's crystal (4 atoms): 11 s on 16 vCPUs (Intel Xeon).", "melt, quench and vibrations of the glass with PET-MAD, 6 runs (99 atoms): 1,699 to 2,197 s each on 4 vCPUs (AMD EPYC).", "r²SCAN relaxation of the glass in the DFT code, 6 runs (99 atoms): 256 to 1,039 s each on 16 vCPUs (AMD EPYC, Intel Xeon).", "levels of the glass in the DFT code, once with HSE06 and twice with dielectric-dependent PBE0, 6 runs (99 atoms): 452 to 1,726 s each on 16 vCPUs (AMD EPYC, Intel Xeon).", "melt and quench of the insulator on the channel with PET-MAD, 10 runs (282 atoms): 1,193 to 2,092 s each on 16 vCPUs (AMD EPYC).", "r²SCAN relaxation of the stack in the DFT code, 10 runs (372 atoms): 417 to 1,278 s each on 16 vCPUs (AMD EPYC, Intel Xeon)."]}